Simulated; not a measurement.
{"formula": "Sr4Au3In", "space_group": "Pmm2", "property": "Bader charges", "method": {"name": "r²SCAN, with Bader's analysis of the density", "program": "our DFT code", "known_error": "In our tests on over 100 crystals, our DFT code's and VASP's mean charges of an element differed by 0.01 e in the median, and by about 0.3 e at most, in perchlorates, where our DFT code's match a calculation with all the electrons."}, "notes": ["Sites are numbered by element in the order of the structure's list, and are given only where an element's atoms differ by 0.05 e or more.", "A Bader charge is not an oxidation state: in a salt it's usually smaller, and in an alloy it also counts how the atoms share the space.", "Our own script averages the atoms' charges, and gives any maximum of the density on a bond between two like atoms of a non-metal or metalloid to those atoms.", "Electrons between the atoms, as in an electride, count as an atom's unless the density has a maximum there.", "The values leave out spin–orbit coupling."], "structure": {"cell": {"a": 4.324, "b": 4.835, "c": 11.839}, "sites": [["Sr", "1a", 0, 0, 0], ["Sr", "1b", 0, 0.5, 0.2935], ["Sr", "1c", 0.5, 0, 0.5056], ["Sr", "1d", 0.5, 0.5, 0.7747], ["Au", "1a", 0, 0, 0.7164], ["Au", "1b", 0, 0.5, 0.5677], ["Au", "1c", 0.5, 0, 0.2164], ["In", "1d", 0.5, 0.5, 0.0753]], "relaxed_in": "r²SCAN", "starting_structure": "a calculated one from the Alexandria database"}, "values": {"mean_charges_e": {"Sr": 1.33, "Au": -1.42, "In": -1.04}, "charges_of_unlike_sites_e": {"Au1": -1.32, "Au2": -1.35, "Au3": -1.6}, "mean_basin_volumes_Å3": {"Sr": 21.9, "Au": 39.5, "In": 41.2}}, "ground_state": {"method": "r²SCAN", "program": "our DFT code", "energy_above_hull_meV_per_atom": 41, "magnetic_order": "none"}, "run_times": {"this_property": ["Our DFT code, r²SCAN single point with Bader charges (8 atoms, 336 k-points): 36 s on 4 vCPUs (AMD EPYC)."]}}